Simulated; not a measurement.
{"formula": "Na2Mg(CO3)2", "space_group": "R-3", "property": "the elastic constants, and the bulk, shear and Young's moduli", "method": {"name": "small strains, starting from the crystal as relaxed in vdW-DF-cx", "program": "VASP 6.6.1", "run_in": "vdW-DF-cx", "as_run": ["VASP strained the relaxed crystal, in vdW-DF-cx."], "by_quantity": ["bulk modulus: vdW-DF-cx, Hill's mean"], "in_general": "The cell is strained slightly along each independent direction, its atoms are relaxed, and the elastic constants are read from the stresses, in the ground state's own method and magnetic order. The moduli are Hill's means for a dense polycrystal at 0 K. They say how a perfect crystal gives at first, and nothing of when it yields or breaks. Our DFT code, VASP or ABINIT gives the forces and stresses, and our own scripts fit the constants to them. Outside our DFT code they also relax the atoms, and they correct VASP's stress for its cutoff."}, "notes": ["VASP strained the relaxed crystal, in vdW-DF-cx."], "caution": "Some of these results are doubtful; see the notes after them.", "structure": {"cell": {"a": 4.973, "c": 16.337}, "sites": [["Na", "6c", 0, 0, 0.1999], ["Mg", "3a", 0, 0, 0], ["C", "6c", 0, 0, 0.4095], ["O", "18f", 0.0432, 0.4527, 0.2558]], "relaxed_in": "vdW-DF-cx", "starting_structure": "a measured one from the Crystallography Open Database"}, "values": {"bulk_modulus_in_GPa": 68, "shear_modulus_in_GPa": 38, "Young's_modulus_in_GPa": 95}, "notes_on_the_results": {"notes": ["Elastic constants in GPa (atoms relaxed under strains of about 1%, x along a and y in the plane of a and b): C₁₁ = 172, C₁₂ = 44.9, C₁₃ = 29.2, C₃₃ = 95.1, C₄₄ = 22.4, C₁₄ = −12.1, C₁₅ = 5.3.", "A polycrystal, by Hill's mean: bulk modulus 68.5 GPa, shear modulus 37.6 GPa, Young's modulus 95.4 GPa, Poisson's ratio 0.27. The crystal is so anisotropic that the mean is only a rough guide, since Reuss's and Voigt's bounds put the shear modulus between 31.2 and 44.1 GPa."]}, "run_times": {"this_calculation": ["The learned potential PET-OMat, finite-difference Hessian to precondition DFT's relaxation, 5 runs (11 atoms): 8 to 9 s each on 4 vCPUs (Intel Xeon), summing to 42 s.", "VASP, vdW-DF-cx relaxation in a fixed cell for the elastic constants, 5 runs (11 atoms, 196 k-points): from 75 s (2 steps) to 7.0 min (4 steps) on 16 vCPUs, summing to 21 min.", "Together these used 5.8 vCPU-hours."]}}